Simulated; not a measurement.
{"formula": "CeHfV2O6", "space_group": "P1", "property": "Bader charges", "method": {"name": "r²SCAN+U (U = 1 eV on Ce and 1 eV on V), with Bader's analysis of the density", "program": "our DFT code", "known_error": "In our tests on over 100 crystals, our DFT code's and VASP's mean charges of an element differed by 0.01 e in the median, and by about 0.3 e at most, in perchlorates, where our DFT code's match a calculation with all the electrons."}, "notes": ["Sites are numbered by element in the order of the structure's list, and are given only where an element's atoms differ by 0.05 e or more.", "A Bader charge is not an oxidation state: in a salt it's usually smaller, and in an alloy it also counts how the atoms share the space.", "Our own script averages the atoms' charges, and gives any maximum of the density on a bond between two like atoms of a non-metal or metalloid to those atoms.", "The values leave out spin–orbit coupling.", "The remaining notes are on the crystal's structure and ground state.", "In our tests on oxides, the gap in r²SCAN with a U missed measured ones by 0.5 eV on average, and was about as often too wide as too narrow.", "r²SCAN+U can choose the wrong magnetic order, or give one to a crystal that really has none."], "caution": "The crystal's structure or ground state is in some doubt; see the notes after the results.", "values": {"mean_charges_e": {"Ce": 2.11, "Hf": 2.66, "V": 1.74, "O": -1.37}, "charges_of_unlike_sites_e": {"V1": 1.91, "V2": 1.56}, "mean_basin_volumes_Å3": {"Ce": 17.4, "Hf": 10.5, "V": 8.9, "O": 12.8}}, "structure": {"cell": {"a": 5.381, "b": 5.413, "c": 5.704, "alpha": 117.52, "beta": 90.31, "gamma": 119.4}, "sites": [["Ce", "1a", 0, 0, 0], ["Hf", "1a", 0.5184, 0.0357, 0.554], ["V", "1a", 0.2159, 0.4394, 0.6544], ["V", "1a", 0.7241, 0.4487, 0.1714], ["O", "1a", 0.1277, 0.57, 0.3973], ["O", "1a", 0.3736, 0.3133, 0.8627], ["O", "1a", 0.4429, 0.2754, 0.3953], ["O", "1a", 0.5574, 0.9383, 0.8691], ["O", "1a", 0.8238, 0.9478, 0.3924], ["O", "1a", 0.9387, 0.4898, 0.8615]], "relaxed_in": "r²SCAN+U (U = 1 eV on Ce and 1 eV on V)", "starting_structure": "a calculated one from the Alexandria database"}, "ground_state": {"method": "r²SCAN+U", "program": "our DFT code", "energy_above_hull_meV_per_atom": 73, "magnetic_order": "antiferromagnetic", "kind_of_order_is_decided_in_this_method": false}, "notes_on_the_results": {"notes": ["The remaining notes are on the crystal's structure and ground state.", "The crystal's relaxation began in space group R3 with 10 atoms in the primitive cell, and didn't keep that symmetry.", "An order of f orbitals can distort a crystal far more here than it really does. The magnetic order is in doubt, since the runs that ranked the orders may have filled the orbitals differently."]}, "run_times": {"this_property": ["Our DFT code, r²SCAN+U single point with Bader charges (20 atoms, 196 k-points, spin-polarised): 4.0 min on 16 vCPUs (Intel Xeon)."]}}